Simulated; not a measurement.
{"material": "amorphous SiO₂/largely crystalline HfO₂ with an oxide layer of 75% Ta and 25% Cs", "family": "dipole layers between amorphous silica and largely crystalline hafnia", "design": {"dopant": "Ta", "codopant": "Cs", "share": 25}, "added_cations_1e14_per_cm2": {"Cs": 1.81, "Ta": 5.44}, "method": "Learned potentials made this structure. NEP89 quenched the two films, and PET-MAD relaxed them, and then, with every mass set to 25 u, melted the middle of the stack at 5000 K, held it at 3200 K for 4.5 ps, cooled it to 1400 K in 9 ps and then to 100 K, and relaxed it. r²SCAN at 500 eV (PAW, Γ point, dipole correction) then relaxed it for up to 12 steps, towards 0.12 eV/Å. Atoms tagged 0 stayed where the potentials put them, and those tagged 2 moved as one body. The undoped stacks' and crystalline oxides' values were calculated beforehand in the DFT code, with the same PAW files. A threshold shift is the vacuum step of a blank, which is the same stack with a layer of HfO₂, less this stack's.", "check_against_measurements": "This method missed its check: for six elements, differences between mean shifts were 0.32 V off, where 0.25 was allowed and predicting no change gives 0.44. That supports a large change's direction, and not its size. The other quantities are unchecked. No measured shift was compared for Cs.", "limits": "There is no silicon channel, gate metal or fixed charge, and the layer was put at the interface by hand. The potentials have no explicit long-range electrostatics. PET-MAD's energies favour large dipoles more than r²SCAN's do, so it probably exaggerates differences between layers. The slab's free faces can set its gap. The melt's height is fixed by an assumed volume for each oxide, which the added thickness mostly repeats.", "note": "This is one small glass. Its step scatters from glass to glass by 0.6 to 1.2 V, depending on the layer, so only the mean of many is a prediction. A state's shares are as the DFT code divides it among the atoms, and another division would give other shares.", "zero_of_the_shifts": "The blank only adds HfO₂ to HfO₂, which should shift nothing, yet its vacuum step lies 0.26 ± 0.05 V from that of the stack with no layer, for an unknown cause. So the zero of these shifts is unsure by about that much, and those from the blank were mostly more negative than the measured ones.", "threshold_shift_of_all_cells_V": {"mean": -0.837, "standard_error": 0.093, "cells": 128, "mean_from_the_stack_with_no_layer": -0.572}, "r2SCAN": {"vacuum_step_hafnia_less_silica_eV": -1.415, "slab_gap_eV": 4.052, "highest_filled_state_shares": {"Si": 0.04, "O": 0.94, "Hf": 0.0, "Ta": 0.02, "Cs": 0.0}, "lowest_empty_state_shares": {"Si": 0.0, "O": 0.36, "Hf": 0.07, "Ta": 0.56, "Cs": 0.01}, "threshold_shift_V": -0.093, "largest_force_left_eV_per_angstrom": 0.119, "dopants": {"Cs": {"effective_coordination_number": 6.64, "oxygen_bond_angstrom": 3.15, "share_of_its_oxygens_on_Si": 0.67, "share_of_its_oxygens_on_Hf": 0.33}, "Ta": {"effective_coordination_number": 4.71, "oxygen_bond_angstrom": 1.91, "share_of_its_oxygens_on_Si": 0.27, "share_of_its_oxygens_on_Hf": 0.58}}, "Si_O_Si_bridges": 45, "oxygens_on_one_Si": 7, "O_O_bonds": 0}, "structure_from_the_learned_potentials": {"cell_angstrom": [10.5, 10.5, 30.0], "elements": "Si O O O O O O Si O Si O O Si O Si Si O O O O O O O Si O Si Si Si O Si O O Si O Si O O O Si Si O O O O O O Si Si O O O O O O Si Si O O O O O Si Si O O O O Si O Si O Si O Hf Hf O Hf Hf Hf O O Hf Hf O O Hf Hf O Hf O O O O O O O Hf O Hf Hf O O O Hf O O O O O O Hf O O Hf O O O Hf O O O Hf O O O Hf O Hf O O O O O O O Hf Hf O Hf Hf O O O O Ta Cs O O O O O Ta O O O O O Cs Ta Ta O O Ta O Ta O O O", "tags": "000101010101000101100110101010011100000101101001111000110010110010111110122221212221221211212122211112212211221111111222222112211121212112212111111111111111111111111111", "positions_angstrom": [[4.192, 7.309, 6.294], [10.113, 2.678, 6.97], [5.676, 0.878, 5.172], [4.535, 4.252, 11.564], [7.445, 2.252, 6.677], [3.92, 6.783, 11.998], [2.158, 2.069, 6.448], [4.733, 8.317, 12.031], [2.629, 6.923, 6.066], [0.043, 0.805, 11.31], [1.363, 6.406, 8.394], [2.281, 5.371, 10.617], [7.486, 5.762, 8.628], [6.693, 7.176, 8.515], [5.198, 10.013, 5.991], [8.167, 0.331, 9.769], [8.448, 8.192, 6.427], [8.41, 5.347, 12.686], [6.41, 1.326, 15.784], [10.499, 6.681, 6.026], [5.989, 3.708, 5.304], [2.757, 2.452, 11.12], [1.423, 7.88, 10.76], [3.377, 1.341, 7.244], [0.02, 8.945, 15.881], [1.363, 6.176, 6.766], [10.11, 9.038, 14.308], [5.959, 2.256, 6.054], [5.866, 7.514, 13.071], [1.162, 3.162, 7.13], [6.44, 9.789, 7.012], [7.746, 5.271, 10.131], [1.184, 6.424, 10.027], [5.577, 9.749, 12.394], [8.837, 1.728, 7.274], [5.156, 6.067, 5.934], [8.263, 9.516, 8.83], [6.666, 4.734, 7.674], [5.213, 7.354, 9.132], [8.72, 6.03, 11.188], [4.788, 8.552, 5.387], [5.079, 1.796, 12.252], [4.73, 5.882, 9.629], [4.737, 2.256, 7.154], [6.748, 0.669, 10.467], [1.644, 3.34, 8.685], [6.424, 5.077, 6.08], [6.192, 0.641, 12.006], [7.185, 6.315, 15.224], [3.39, 3.318, 13.699], [10.023, 1.932, 12.385], [8.926, 6.031, 7.944], [8.643, 1.626, 8.882], [3.774, 10.405, 6.66], [3.934, 2.905, 12.186], [8.952, 1.366, 13.481], [4.245, 7.67, 7.891], [7.83, 5.786, 5.579], [5.098, 8.359, 10.382], [1.404, 4.589, 6.443], [0.758, 8.382, 13.362], [1.71, 8.828, 12.07], [8.938, 6.659, 6.434], [8.978, 0.225, 6.662], [9.22, 10.477, 10.95], [2.813, 1.052, 8.741], [10.246, 5.895, 10.626], [2.043, 2.128, 9.693], [0.591, 1.544, 10.023], [3.874, 5.589, 10.961], [9.776, 0.102, 14.075], [8.029, 9.513, 7.22], [2.617, 9.536, 19.262], [9.544, 1.466, 24.402], [4.296, 9.3, 23.301], [0.797, 7.86, 24.825], [6.045, 1.464, 24.402], [7.781, 3.039, 19.403], [9.544, 6.716, 24.401], [4.314, 9.559, 21.194], [2.546, 8.183, 23.008], [7.794, 9.302, 23.304], [2.545, 6.712, 24.398], [4.26, 4.326, 21.217], [0.792, 5.42, 24.767], [0.795, 4.049, 23.299], [9.3, 5.745, 20.787], [7.79, 5.422, 24.774], [2.575, 0.526, 20.695], [0.777, 9.499, 21.171], [7.796, 2.614, 24.828], [7.845, 1.62, 20.912], [6.045, 2.935, 23.013], [0.725, 1.502, 20.949], [7.796, 7.864, 24.828], [4.294, 7.861, 24.827], [7.793, 4.052, 23.302], [2.288, 2.013, 19.144], [6.008, 0.092, 17.376], [6.186, 0.339, 20.691], [7.84, 9.626, 21.178], [2.545, 2.932, 23.007], [4.293, 2.611, 24.826], [4.323, 8.279, 19.571], [7.79, 0.173, 24.777], [9.533, 0.213, 22.817], [8.025, 7.303, 17.443], [9.601, 1.798, 19.088], [0.797, 2.611, 24.826], [2.54, 0.208, 22.816], [2.73, 5.535, 20.702], [5.561, 6.75, 18.636], [0.665, 6.685, 20.726], [4.302, 2.667, 18.815], [4.384, 1.526, 20.552], [5.896, 3.949, 14.729], [4.754, 5.972, 16.06], [0.795, 9.299, 23.3], [9.544, 8.187, 23.013], [6.04, 0.212, 22.816], [0.792, 0.17, 24.769], [4.295, 4.05, 23.299], [2.542, 5.458, 22.815], [5.887, 9.492, 19.147], [5.568, 8.707, 16.537], [6.045, 6.713, 24.401], [6.039, 5.461, 22.815], [1.745, 5.544, 17.591], [4.06, 3.296, 16.741], [7.691, 6.725, 20.458], [4.295, 0.17, 24.772], [5.941, 4.013, 19.246], [6.046, 8.186, 23.013], [4.372, 6.853, 20.963], [9.532, 5.462, 22.816], [6.006, 5.558, 20.595], [9.481, 0.315, 20.693], [9.544, 2.937, 23.013], [2.545, 1.463, 24.399], [1.035, 8.225, 19.539], [4.294, 5.419, 24.771], [0.34, 7.135, 17.882], [7.687, 4.282, 21.181], [1.03, 4.143, 21.023], [6.167, 7.005, 16.819], [0.641, 4.567, 13.369], [2.31, 5.222, 15.727], [9.889, 9.4, 19.008], [3.252, 9.011, 12.46], [8.091, 10.022, 17.073], [6.464, 1.495, 18.846], [7.218, 2.928, 15.581], [0.798, 3.849, 17.772], [9.467, 4.313, 19.431], [2.666, 6.997, 19.021], [7.704, 3.458, 17.243], [7.471, 1.042, 12.966], [1.947, 1.008, 16.006], [9.27, 8.667, 17.34], [4.042, 4.364, 15.311], [1.2, 10.35, 11.845], [2.994, 4.536, 18.929], [7.553, 6.955, 13.474], [8.823, 2.543, 14.601], [0.589, 2.966, 19.509], [4.279, 0.952, 17.681], [8.716, 8.25, 14.211], [8.248, 7.503, 11.613]]}, "structure_after_r2SCAN": {"cell_angstrom": [10.5, 10.5, 30.0], "elements": "Si O O O O O O Si O Si O O Si O Si Si O O O O O O O Si O Si Si Si O Si O O Si O Si O O O Si Si O O O O O O Si Si O O O O O O Si Si O O O O O Si Si O O O O Si O Si O Si O Hf Hf O Hf Hf Hf O O Hf Hf O O Hf Hf O Hf O O O O O O O Hf O Hf Hf O O O Hf O O O O O O Hf O O Hf O O O Hf O O O Hf O O O Hf O Hf O O O O O O O Hf Hf O Hf Hf O O O O Ta Cs O O O O O Ta O O O O O Cs Ta Ta O O Ta O Ta O O O", "tags": "000101010101000101100110101010011100000101101001111000110010110010111110122221212221221211212122211112212211221111111222222112211121212112212111111111111111111111111111", "positions_angstrom": [[4.192, 7.309, 6.294], [10.113, 2.678, 6.97], [5.676, 0.878, 5.172], [4.591, 4.197, 11.62], [7.445, 2.252, 6.677], [3.98, 6.706, 12.0], [2.158, 2.069, 6.448], [4.806, 8.232, 12.058], [2.629, 6.923, 6.066], [0.151, 0.684, 11.323], [1.363, 6.406, 8.394], [2.359, 5.27, 10.589], [7.486, 5.762, 8.628], [6.693, 7.176, 8.515], [5.198, 10.013, 5.991], [8.233, 0.315, 9.772], [8.448, 8.192, 6.427], [8.497, 5.103, 12.596], [6.653, 0.617, 15.804], [10.499, 6.681, 6.026], [5.989, 3.708, 5.304], [2.866, 2.39, 11.075], [1.523, 7.76, 10.743], [3.377, 1.341, 7.244], [0.185, 8.46, 15.873], [1.363, 6.176, 6.766], [10.194, 8.663, 14.333], [5.959, 2.256, 6.054], [5.965, 7.409, 13.043], [1.162, 3.162, 7.13], [6.44, 9.789, 7.012], [7.774, 5.189, 10.09], [1.249, 6.319, 10.016], [5.64, 9.667, 12.449], [8.837, 1.728, 7.274], [5.156, 6.067, 5.934], [8.263, 9.516, 8.83], [6.666, 4.734, 7.674], [5.213, 7.354, 9.132], [8.8, 5.863, 11.151], [4.788, 8.552, 5.387], [5.233, 1.726, 12.198], [4.777, 5.857, 9.629], [4.737, 2.256, 7.154], [6.837, 0.587, 10.51], [1.644, 3.34, 8.685], [6.424, 5.077, 6.08], [6.302, 0.531, 12.04], [7.182, 5.83, 15.074], [3.466, 2.987, 13.662], [10.19, 1.688, 12.528], [8.926, 6.031, 7.944], [8.643, 1.626, 8.882], [3.774, 10.405, 6.66], [4.046, 2.78, 12.14], [9.098, 1.063, 13.557], [4.245, 7.67, 7.891], [7.83, 5.786, 5.579], [5.109, 8.335, 10.398], [1.404, 4.589, 6.443], [0.844, 8.148, 13.312], [1.802, 8.675, 12.064], [8.938, 6.659, 6.434], [8.978, 0.225, 6.662], [9.313, 10.419, 10.912], [2.813, 1.052, 8.741], [10.325, 5.752, 10.596], [2.071, 2.132, 9.689], [0.635, 1.565, 10.101], [3.938, 5.517, 10.962], [9.807, -0.289, 14.1], [8.029, 9.513, 7.22], [2.79, 8.714, 19.246], [9.716, 0.587, 24.393], [4.468, 8.421, 23.292], [0.969, 6.982, 24.816], [6.217, 0.586, 24.393], [7.932, 2.218, 19.413], [9.716, 5.837, 24.392], [4.481, 8.695, 21.193], [2.718, 7.304, 22.999], [7.966, 8.424, 23.295], [2.717, 5.833, 24.389], [4.421, 3.464, 21.216], [0.964, 4.541, 24.758], [0.967, 3.17, 23.29], [9.487, 4.878, 20.787], [7.962, 4.543, 24.765], [2.734, -0.318, 20.687], [0.95, 8.635, 21.158], [7.968, 1.736, 24.819], [8.006, 0.768, 20.905], [6.217, 2.056, 23.003], [0.875, 0.645, 20.946], [7.968, 6.985, 24.819], [4.466, 6.982, 24.818], [7.965, 3.173, 23.293], [2.451, 1.183, 19.163], [6.152, -0.64, 17.351], [6.342, -0.496, 20.685], [8.001, 8.77, 21.159], [2.717, 2.054, 22.998], [4.465, 1.732, 24.817], [4.489, 7.451, 19.565], [7.962, -0.706, 24.767], [9.705, -0.666, 22.808], [8.241, 6.508, 17.34], [9.752, 0.95, 19.076], [0.969, 1.732, 24.817], [2.712, -0.671, 22.807], [2.911, 4.686, 20.706], [5.792, 6.004, 18.661], [0.824, 5.831, 20.658], [4.44, 1.871, 18.821], [4.542, 0.67, 20.534], [6.029, 3.318, 14.776], [4.887, 5.284, 16.185], [0.967, 8.42, 23.291], [9.716, 7.308, 23.004], [6.212, -0.667, 22.807], [0.964, -0.709, 24.76], [4.467, 3.171, 23.29], [2.713, 4.579, 22.806], [5.996, 8.73, 19.118], [5.665, 7.991, 16.543], [6.217, 5.834, 24.392], [6.211, 4.582, 22.806], [1.879, 4.748, 17.632], [4.194, 2.569, 16.74], [7.888, 5.874, 20.481], [4.467, -0.709, 24.763], [6.089, 3.2, 19.28], [6.218, 7.307, 23.004], [4.541, 6.001, 20.952], [9.704, 4.583, 22.806], [6.187, 4.739, 20.605], [9.63, -0.538, 20.684], [9.716, 2.058, 23.004], [2.717, 0.584, 24.39], [1.203, 7.411, 19.512], [4.466, 4.54, 24.762], [0.525, 6.398, 17.797], [7.865, 3.427, 21.176], [1.179, 3.289, 21.024], [6.342, 6.327, 16.829], [0.77, 4.424, 13.373], [2.441, 4.549, 15.783], [10.042, 8.577, 19.005], [3.321, 8.901, 12.523], [8.23, 9.239, 17.119], [6.615, 0.7, 18.846], [7.334, 2.288, 15.65], [0.992, 3.01, 17.782], [9.639, 3.464, 19.414], [2.829, 6.171, 19.022], [7.793, 2.798, 17.318], [7.59, 0.887, 13.023], [2.093, 0.438, 15.942], [9.455, 7.921, 17.299], [4.194, 3.725, 15.371], [1.292, 10.186, 11.791], [3.174, 3.719, 18.94], [7.593, 6.665, 13.431], [9.022, 2.146, 14.764], [0.737, 2.116, 19.509], [4.424, 0.215, 17.621], [8.837, 7.803, 14.294], [8.332, 7.324, 11.628]]}, "run_times": ["melt and quench of 2 cells with the learned potential PET-MAD, 64 runs (168 atoms): 2,110 to 6,771 s each on 4 vCPUs (AMD EPYC, Intel Xeon).", "r²SCAN relaxation, 128 runs (168 atoms): 144 to 1,174 s each on 16 vCPUs (AMD EPYC, Intel Xeon).", "HSE06 single point, 4 runs (168 atoms): 467 to 1,101 s each on 16 vCPUs (AMD EPYC)."]}